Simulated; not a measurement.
{"material": "amorphous Hf₀.₆La₀.₄O₁.₈ on monolayer WSe₂", "family": "amorphous insulators on monolayer channels", "design": {"channel": "WSe2", "host": "Hf", "guest": "La", "share": 0.4, "nitrogen": 0}, "what": "one periodic stack of amorphous Hf₀.₆La₀.₄O₁.₈ and monolayer WSe₂, with two interfaces", "formula": "Hf24La16W12H8O76Se24", "method": "A stack is periodic, with one perfect trigonal prismatic sheet of 12 formula units between the two faces of a film of the insulator. The film was melted and quenched alone by the learned potential PET-MAD, with every mass set to 25 u, and four hydrogens on each face, which extra anions balance (two H₂O in an oxide). Restraints kept it within 21 Å, the anions apart, and each hydrogen on an anion near its face. That potential, with D3's dispersion, laid the sheet on the film and set the stack's height. Then r²SCAN+rVV10 relaxed its atoms for up to about eight steps at Γ, and r²SCAN at one other k-point lined up the sheet and the film's middle by the potentials at their atoms. The insulator's edges are medians over 6 cells of the glass alone, which PET-MAD quenched and r²SCAN relaxed. They are from PBE0 with 1/ε∞ of exact exchange, in one snapshot of PET-MAD's zero-point and 300 K vibrations. The sheet is cut from the 2H crystal, as r²SCAN+rVV10 relaxes that. Its edges are the free sheet's in HSE06, each moved as spin–orbit coupling moves r²SCAN's. The code is our DFT code, but for the crystal, the spin–orbit shifts and the glass's ε∞, which are VASP's.", "check_against_measurements": {"summary": "This method failed its check, against 20 barriers for holes by photoemission on MoS₂ and WS₂ of one or more layers. A change of insulator was 1.31 eV off (root mean square), where 0.5 was allowed and predicting no change gives 1.28. The values were 1.0 eV off, and the worst, one each of TiO₂ and ZnO, 2.5 eV. Three changes of channel on silica were 0.95 eV off, against 0.57. Six conduction edges by internal photoemission were from 0.4 eV too low to 1.4 eV too high. These figures are from before hydrogen was tethered to the anions in the melt. The channel's gap, which the barrier for electrons subtracts, is unchecked, as are the density, the permittivity and the bonds.", "properties": {}}, "caveats": ["The barriers rest on the dipoles of the film's faces, which the potential and the assumed amount of hydrogen set, and the standard errors leave that out. The potential feels no long-range field, and nothing keeps a film unpolarised. So a stack's barriers are for the film's middle, between faces whose own can differ by 2 eV. An insulator that is grown on a sheet may meet it quite differently, and its screening of the sheet's gap isn't included.", "A stack has a gap if r²SCAN gives it over 0.3 eV at its one k-point. The others are averaged in, and the mean is unsound if they are the majority.", "By our own rule, a cell is partly crystallised if its cations' strongest Bragg peak is over half a perfect crystal's. Glassy ones have 0.15 to 0.4 of it, and some lie between.", "The hybrid's gaps of these glasses can miss those of real films by about 2 eV either way. Silica's is 9.9 eV against a measured 8.9 (Afanas'ev and Stesmans, 2000).", "The quick quench leaves defects in some films, such as molecules of water, or silicon with under four anions."], "this_stack": {"electron_barrier_ev": 2.573, "hole_barrier_ev": 1.501, "r2scan_gap_at_one_k_point_ev": 2.159}, "mean_of_all_stacks": {"electron_barrier_ev": 2.407, "hole_barrier_ev": 1.665, "percent_with_a_gap": 100.0}, "partly_crystallised": false, "strongest_bragg_peak_of_the_cations": 0.398, "closest_pair_across_without_hydrogen": {"atoms": "Se–O", "angstrom": 2.87}, "hydrogens_on_no_anion": 0, "quench_ps": 14.7, "structure_from_learned_potential": {"lattice_angstrom": [[11.424, 0.0, 0.0], [-5.712, 9.894, 0.0], [0.0, 0.0, 22.786]], "sites_fractional": [["W", 0.1667, 0.6449, 0.0604], ["Se", 0.834, 0.3127, 0.9866], ["Se", 0.8329, 0.3135, 0.1319], ["W", 0.3347, 0.9813, 0.0612], ["Se", 0.0017, 0.6481, 0.9874], ["Se", 0.0014, 0.6451, 0.1338], ["W", 0.168, 0.1467, 0.0614], ["Se", 0.836, 0.8126, 0.9889], ["Se", 0.8329, 0.813, 0.1349], ["W", 0.3343, 0.4796, 0.0597], ["Se", 0.002, 0.1472, 0.9884], ["Se", 0.0006, 0.1474, 0.1336], ["W", 0.5028, 0.8132, 0.0598], ["Se", 0.1672, 0.48, 0.9869], ["Se", 0.1675, 0.4786, 0.1328], ["W", 0.5008, 0.3124, 0.06], ["Se", 0.1663, 0.9789, 0.9893], ["Se", 0.1681, 0.9804, 0.1346], ["W", 0.6681, 0.6467, 0.0601], ["Se", 0.3335, 0.3117, 0.9871], ["Se", 0.3357, 0.3146, 0.1335], ["W", 0.8343, 0.9798, 0.0611], ["Se", 0.5017, 0.6467, 0.9865], ["Se", 0.5013, 0.6461, 0.1324], ["W", 0.666, 0.1467, 0.06], ["Se", 0.3339, 0.8139, 0.9892], ["Se", 0.3362, 0.8118, 0.132], ["W", 0.8346, 0.4805, 0.0594], ["Se", 0.4996, 0.1453, 0.987], ["Se", 0.501, 0.1474, 0.134], ["W", 0.001, 0.8129, 0.0622], ["Se", 0.6676, 0.4796, 0.9869], ["Se", 0.668, 0.4802, 0.1324], ["W", 0.0008, 0.3139, 0.06], ["Se", 0.668, 0.9807, 0.9878], ["Se", 0.667, 0.9803, 0.1332], ["O", 0.2499, 0.8148, 0.2493], ["O", 0.5134, 0.2154, 0.6106], ["O", 0.082, 0.9138, 0.7585], ["Hf", 0.6471, 0.9711, 0.6943], ["La", 0.8824, 0.165, 0.809], ["Hf", 0.7727, 0.5984, 0.5756], ["Hf", 0.119, 0.7869, 0.3203], ["O", 0.8234, 0.6164, 0.4848], ["O", 0.0797, 0.3584, 0.3747], ["Hf", 0.249, 0.4135, 0.4375], ["O", 0.9888, 0.3923, 0.7341], ["O", 0.716, 0.9393, 0.288], ["O", 0.1338, 0.2472, 0.6585], ["La", 0.8545, 0.4758, 0.269], ["O", 0.723, 0.6983, 0.8127], ["La", 0.3536, 0.8466, 0.4611], ["O", 0.4073, 0.0532, 0.7753], ["O", 0.3234, 0.4693, 0.3516], ["O", 0.8366, 0.3717, 0.3552], ["O", 0.8069, 0.8389, 0.4314], ["Hf", 0.9643, 0.505, 0.7973], ["O", 0.9465, 0.802, 0.5861], ["La", 0.5873, 0.8275, 0.8251], ["La", 0.4755, 0.6327, 0.581], ["O", 0.3493, 0.8006, 0.8485], ["O", 0.819, 0.0922, 0.4449], ["O", 0.9923, 0.3363, 0.5838], ["Hf", 0.6379, 0.601, 0.4616], ["O", 0.1629, 0.7691, 0.6188], ["O", 0.1299, 0.7829, 0.5023], ["Hf", 0.5554, 0.0701, 0.5745], ["O", 0.561, 0.6495, 0.2973], ["O", 0.935, 0.9497, 0.671], ["Hf", 0.1678, 0.4384, 0.2938], ["O", 0.0193, 0.8663, 0.3701], ["O", 0.2156, 0.0114, 0.6527], ["La", 0.7887, 0.1366, 0.3378], ["O", 0.3167, 0.2143, 0.7257], ["O", 0.3429, 0.7276, 0.5722], ["La", 0.9373, 0.8351, 0.842], ["Hf", 0.5071, 0.4722, 0.3386], ["La", 0.1023, 0.576, 0.5508], ["O", 0.8075, 0.3414, 0.8304], ["O", 0.0901, 0.5689, 0.3098], ["Hf", 0.8618, 0.2314, 0.5168], ["La", 0.4303, 0.2466, 0.5031], ["La", 0.9952, 0.7445, 0.6842], ["O", 0.5722, 0.9396, 0.5187], ["O", 0.7118, 0.7452, 0.541], ["O", 0.8376, 0.9713, 0.8722], ["O", 0.9327, 0.4109, 0.4794], ["O", 0.9554, 0.3138, 0.2597], ["Hf", 0.4101, 0.0816, 0.3448], ["O", 0.0584, 0.961, 0.4882], ["Hf", 0.1289, 0.2558, 0.5704], ["La", 0.6212, 0.5166, 0.7499], ["O", 0.937, 0.7003, 0.2764], ["Hf", 0.1661, 0.9373, 0.5639], ["O", 0.5468, 0.3067, 0.8496], ["O", 0.2884, 0.4207, 0.5342], ["O", 0.3132, 0.8718, 0.3624], ["O", 0.653, 0.8474, 0.6335], ["O", 0.6996, 0.6102, 0.6533], ["Hf", 0.6619, 0.8855, 0.4587], ["Hf", 0.0102, 0.4829, 0.4001], ["O", 0.3938, 0.2558, 0.3297], ["O", 0.1171, 0.4642, 0.8305], ["O", 0.0456, 0.6727, 0.3991], ["O", 0.2011, 0.9855, 0.8599], ["Hf", 0.4188, 0.1356, 0.6861], ["O", 0.4011, 0.4456, 0.7908], ["O", 0.4569, 0.4321, 0.4327], ["O", 0.0655, 0.2617, 0.4821], ["Hf", 0.1791, 0.1554, 0.3261], ["O", 0.4831, 0.8217, 0.7337], ["O", 0.2207, 0.1463, 0.5559], ["La", 0.3074, 0.214, 0.8275], ["Hf", 0.8327, 0.901, 0.5965], ["O", 0.7237, 0.1142, 0.623], ["O", 0.5623, 0.0826, 0.3048], ["O", 0.3595, 0.0023, 0.5389], ["Hf", 0.6122, 0.1888, 0.8022], ["Hf", 0.2336, 0.8669, 0.8057], ["O", 0.0451, 0.6974, 0.833], ["O", 0.4627, 0.9769, 0.6573], ["O", 0.5182, 0.685, 0.4687], ["O", 0.5874, 0.478, 0.536], ["O", 0.1733, 0.2736, 0.2656], ["O", 0.4378, 0.1048, 0.4291], ["O", 0.318, 0.5894, 0.6665], ["O", 0.756, 0.9564, 0.7598], ["Hf", 0.1116, 0.0837, 0.7058], ["La", 0.8017, 0.8002, 0.3181], ["La", 0.4812, 0.8262, 0.2956], ["O", 0.7189, 0.1584, 0.7374], ["Hf", 0.9801, 0.778, 0.4488], ["Hf", 0.9995, 0.0761, 0.4418], ["O", 0.6398, 0.0535, 0.8448], ["O", 0.2052, 0.565, 0.4509], ["O", 0.1989, 0.202, 0.4141], ["La", 0.8114, 0.3371, 0.6659], ["O", 0.563, 0.8956, 0.3933], ["O", 0.1939, 0.7433, 0.732], ["O", 0.8927, 0.5316, 0.605], ["O", 0.6879, 0.5858, 0.3781], ["O", 0.9195, 0.0726, 0.5501], ["O", 0.6194, 0.4288, 0.2747], ["O", 0.3263, 0.5949, 0.2494], ["O", 0.5907, 0.2916, 0.7267], ["O", 0.8573, 0.542, 0.7383], ["O", 0.6847, 0.2232, 0.5244], ["La", 0.2197, 0.4249, 0.7368], ["O", 0.9743, 0.0705, 0.3527], ["O", 0.0917, 0.1737, 0.7819], ["Hf", 0.3216, 0.7679, 0.6649], ["O", 0.2189, 0.0086, 0.302], ["H", 0.9602, 0.2591, 0.2285], ["H", 0.5559, 0.3425, 0.2581], ["H", 0.2698, 0.8987, 0.2312], ["H", 0.407, 0.586, 0.2547], ["H", 0.5981, 0.357, 0.8834], ["H", 0.1713, 0.5119, 0.8639], ["H", 0.8355, 0.9912, 0.9131], ["H", 0.3431, 0.8062, 0.8908]]}, "structure_after_r2scan": {"lattice_angstrom": [[11.424, 0.0, 0.0], [-5.712, 9.894, 0.0], [0.0, 0.0, 22.786]], "sites_fractional": [["W", 0.1499, 0.5477, 0.0618], ["Se", 0.8168, 0.2138, 0.9879], ["Se", 0.8136, 0.2116, 0.1346], ["W", 0.3155, 0.8813, 0.0608], ["Se", 0.9833, 0.5483, 0.9884], ["Se", 0.9838, 0.5484, 0.135], ["W", 0.1509, 0.0475, 0.0623], ["Se", 0.8168, 0.7153, 0.9883], ["Se", 0.8155, 0.7146, 0.1355], ["W", 0.317, 0.3812, 0.0622], ["Se", 0.9864, 0.0482, 0.9899], ["Se", 0.9836, 0.0472, 0.1361], ["W", 0.4809, 0.7119, 0.0616], ["Se", 0.1495, 0.3802, 0.9888], ["Se", 0.1503, 0.3816, 0.1351], ["W", 0.483, 0.2138, 0.0613], ["Se", 0.148, 0.8803, 0.9879], ["Se", 0.1495, 0.8808, 0.1351], ["W", 0.6494, 0.5484, 0.0618], ["Se", 0.3163, 0.2146, 0.9885], ["Se", 0.3174, 0.2145, 0.1357], ["W", 0.8165, 0.8813, 0.062], ["Se", 0.4825, 0.5464, 0.988], ["Se", 0.483, 0.5477, 0.1357], ["W", 0.6478, 0.0471, 0.061], ["Se", 0.315, 0.7127, 0.9883], ["Se", 0.316, 0.7161, 0.1343], ["W", 0.8177, 0.3805, 0.0615], ["Se", 0.4824, 0.0482, 0.9871], ["Se", 0.4818, 0.0469, 0.1348], ["W", 0.9829, 0.715, 0.062], ["Se", 0.6515, 0.382, 0.9891], ["Se", 0.6505, 0.3808, 0.1344], ["W", 0.9829, 0.2138, 0.0623], ["Se", 0.6474, 0.879, 0.9889], ["Se", 0.6475, 0.8802, 0.1347], ["O", 0.2717, 0.8325, 0.2471], ["O", 0.5223, 0.2465, 0.6111], ["O", 0.0948, 0.9489, 0.7583], ["Hf", 0.6555, 0.0053, 0.6936], ["La", 0.8857, 0.2007, 0.8082], ["Hf", 0.7824, 0.6347, 0.5731], ["Hf", 0.1334, 0.8141, 0.3164], ["O", 0.8346, 0.6525, 0.4834], ["O", 0.0854, 0.386, 0.3769], ["Hf", 0.2583, 0.4468, 0.4373], ["O", 0.9889, 0.4279, 0.7344], ["O", 0.7207, 0.9621, 0.286], ["O", 0.1418, 0.2802, 0.6587], ["La", 0.8527, 0.5008, 0.2753], ["O", 0.7201, 0.7309, 0.811], ["La", 0.3643, 0.8773, 0.4613], ["O", 0.4084, 0.0828, 0.7763], ["O", 0.331, 0.5041, 0.3515], ["O", 0.8421, 0.3967, 0.3587], ["O", 0.8079, 0.8526, 0.4267], ["Hf", 0.9622, 0.5376, 0.7983], ["O", 0.9533, 0.835, 0.586], ["La", 0.5915, 0.8602, 0.824], ["La", 0.4874, 0.6659, 0.5794], ["O", 0.3525, 0.8339, 0.8506], ["O", 0.8272, 0.1195, 0.449], ["O", 0.0022, 0.372, 0.5846], ["Hf", 0.6477, 0.6295, 0.4572], ["O", 0.171, 0.8017, 0.6177], ["O", 0.1363, 0.8149, 0.4995], ["Hf", 0.5621, 0.0996, 0.5737], ["O", 0.5665, 0.6738, 0.2959], ["O", 0.9413, 0.9781, 0.6721], ["Hf", 0.1684, 0.4548, 0.2948], ["O", 0.0524, 0.9185, 0.3673], ["O", 0.2211, 0.0436, 0.6509], ["La", 0.7916, 0.1583, 0.3407], ["O", 0.3217, 0.2443, 0.7254], ["O", 0.3531, 0.7619, 0.5731], ["La", 0.9372, 0.8718, 0.8367], ["Hf", 0.5074, 0.4932, 0.3369], ["La", 0.1106, 0.6066, 0.5511], ["O", 0.8046, 0.376, 0.8308], ["O", 0.0986, 0.5928, 0.3101], ["Hf", 0.8689, 0.2638, 0.5189], ["La", 0.4408, 0.2772, 0.5008], ["La", 0.0059, 0.7794, 0.683], ["O", 0.5802, 0.9679, 0.5187], ["O", 0.7237, 0.7879, 0.5375], ["O", 0.8377, 0.0031, 0.8728], ["O", 0.9405, 0.4425, 0.4804], ["O", 0.9571, 0.3402, 0.26], ["Hf", 0.4193, 0.1056, 0.3432], ["O", 0.0604, 0.9906, 0.4879], ["Hf", 0.1398, 0.2914, 0.5707], ["La", 0.6209, 0.5487, 0.7463], ["O", 0.9482, 0.7301, 0.2752], ["Hf", 0.1735, 0.9695, 0.5621], ["O", 0.5414, 0.326, 0.8534], ["O", 0.2986, 0.4564, 0.5345], ["O", 0.3234, 0.8958, 0.361], ["O", 0.6623, 0.8822, 0.633], ["O", 0.693, 0.6373, 0.6484], ["Hf", 0.673, 0.9113, 0.4607], ["Hf", 0.0191, 0.5139, 0.4011], ["O", 0.394, 0.2749, 0.3305], ["O", 0.1056, 0.4822, 0.8337], ["O", 0.0427, 0.7002, 0.3939], ["O", 0.199, 0.0153, 0.8624], ["Hf", 0.4225, 0.1646, 0.6853], ["O", 0.4016, 0.4775, 0.7891], ["O", 0.4635, 0.4595, 0.4302], ["O", 0.076, 0.2984, 0.4832], ["Hf", 0.1765, 0.1586, 0.3281], ["O", 0.4916, 0.8559, 0.733], ["O", 0.2288, 0.1794, 0.554], ["La", 0.3081, 0.2418, 0.8269], ["Hf", 0.8421, 0.9364, 0.5967], ["O", 0.7332, 0.149, 0.6217], ["O", 0.5739, 0.1132, 0.3042], ["O", 0.3671, 0.0335, 0.5384], ["Hf", 0.6118, 0.2176, 0.8025], ["Hf", 0.2345, 0.8988, 0.8071], ["O", 0.0462, 0.7304, 0.8345], ["O", 0.4701, 0.0092, 0.6573], ["O", 0.5244, 0.7104, 0.4675], ["O", 0.5978, 0.5131, 0.5328], ["O", 0.1679, 0.2823, 0.2715], ["O", 0.4432, 0.1292, 0.4279], ["O", 0.3247, 0.621, 0.6672], ["O", 0.7652, 0.9917, 0.7586], ["Hf", 0.1182, 0.117, 0.7049], ["La", 0.8074, 0.8266, 0.3178], ["La", 0.4868, 0.8395, 0.298], ["O", 0.7212, 0.1901, 0.7374], ["Hf", 0.9901, 0.8127, 0.4448], ["Hf", 0.0123, 0.1147, 0.4438], ["O", 0.646, 0.087, 0.8453], ["O", 0.2125, 0.5986, 0.4502], ["O", 0.206, 0.2322, 0.4135], ["La", 0.8092, 0.3708, 0.666], ["O", 0.5782, 0.9247, 0.3937], ["O", 0.2018, 0.7768, 0.7325], ["O", 0.8985, 0.5665, 0.6051], ["O", 0.693, 0.6032, 0.3737], ["O", 0.9343, 0.1103, 0.5526], ["O", 0.6141, 0.4491, 0.2701], ["O", 0.325, 0.5979, 0.244], ["O", 0.5936, 0.3225, 0.7273], ["O", 0.8588, 0.5791, 0.739], ["O", 0.6886, 0.2526, 0.523], ["La", 0.2192, 0.4567, 0.7364], ["O", 0.9736, 0.0944, 0.3558], ["O", 0.0926, 0.2013, 0.7814], ["Hf", 0.3294, 0.7997, 0.6647], ["O", 0.2363, 0.0295, 0.2934], ["H", 0.9568, 0.2767, 0.2321], ["H", 0.5507, 0.3573, 0.2586], ["H", 0.3011, 0.9227, 0.2331], ["H", 0.4095, 0.5976, 0.2514], ["H", 0.606, 0.3851, 0.882], ["H", 0.1571, 0.5223, 0.8688], ["H", 0.8214, 0.0263, 0.9113], ["H", 0.3229, 0.8022, 0.8901]]}, "definitions": "The barrier for holes is the channel's valence edge less the insulator's, and that for electrons is the insulator's conduction edge less the channel's. By our own rule, the glass's valence edge passes over one filled level for every 20 anions, which in oxides usually puts it 0.2 to 0.7 eV under the highest, and with nitrogen can put it further. Its conduction edge passes over up to as many empty levels that are spread over fewer than ten atoms.", "run_times": ["r²SCAN and HSE06 on the channel in our DFT code, 2 runs (3 to 12 atoms): 24 to 45 s each on 16 vCPUs (AMD EPYC, Intel Xeon).", "melt, quench and vibrations of the glass with PET-MAD, 6 runs (98 atoms): 1,473 to 1,861 s each on 4 vCPUs (AMD EPYC).", "r²SCAN relaxation of the glass in our DFT code, 6 runs (98 atoms): 194 to 507 s each on 16 vCPUs (AMD EPYC, Intel Xeon).", "levels of the glass in our DFT code, once with HSE06 and twice with dielectric-dependent PBE0, 6 runs (98 atoms): 481 to 1,260 s each on 16 vCPUs (AMD EPYC, Intel Xeon).", "melt and quench of the film with PET-MAD, 16 runs (124 atoms): 1,356 to 2,573 s each on 4 vCPUs (AMD EPYC).", "relaxation of the sheet on the film with PET-MAD and D3, 16 runs (160 atoms): 383 to 1,130 s each on 4 vCPUs (AMD EPYC).", "r²SCAN+rVV10 relaxation of the stack in our DFT code, 16 runs (160 atoms): 116 to 248 s each on 16 vCPUs (AMD EPYC, Intel Xeon)."]}